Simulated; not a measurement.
{"formula": "Rb4AsBr", "space_group": "C2/c", "property": "band gap", "method": {"name": "HSE06, without phonons or spin–orbit coupling, but for the values that name the coupling", "program": "dft", "known_error": "In our tests on 27 semiconductors to which it gave under 1 eV, HSE06 missed the measured gap by 0.2 eV on average."}, "notes": ["HSE06's band edges were sought on its k-mesh, at points where the ground state's bands lie at or near their edges, and where its own levels pointed to a narrower gap. So a place that symmetry doesn't fix is usually taken from those bands, and is only rough.", "The change that spin–orbit coupling makes to the gap is from HSE06 made self-consistent with it.", "Coordinates of k are in the reciprocal axes of the conventional cell."], "caution": "The crystal's structure or ground state is in some doubt; see the notes after the results.", "values": {"band_gap_eV": 0.28, "gap_type": "indirect", "valence_top_at": "near k = (0.82, 0, −0.19)", "conduction_bottom_at": "Γ", "least_direct_gap_eV": 0.49, "least_direct_gap_at": "Γ", "band_gap_with_spin_orbit_eV": 0.27, "least_direct_gap_with_spin_orbit_eV": 0.46}, "structure": {"cell": {"a": 10.863, "b": 15.137, "c": 8.002, "beta": 124.32}, "sites": [["Rb", "8f", 0.128, 0.1772, 0.0658], ["Rb", "8f", 0.1889, 0.4484, 0.2442], ["As", "4e", 0, 0.6371, 0.25], ["Br", "4e", 0, 0.0174, 0.25]], "relaxed_in": "r²SCAN+rVV10", "starting_structure": "a calculated one from the Alexandria database"}, "ground_state": {"method": "r²SCAN+rVV10", "program": "dft", "energy_above_hull_meV_per_atom": 37, "band_gap_eV": 0.0, "magnetic_order": "none"}, "notes_on_the_results": {"notes": ["The remaining notes are on the crystal's structure and ground state.", "The ground state's bands, in r²SCAN+rVV10, touch or overlap only slightly, and that functional can close a real gap."]}, "run_times": {"this_property": ["HSE06 single point with band energies, 4 runs (12 atoms): from 15 s to 31 s (both of those: 36 k-points, bands at 5 k-points) on 32 vCPUs, summing to 89 s.", "HSE06 single point with band energies, 2 runs (12 atoms, 8 k-points): 23 s (bands at 4 k-points) and 28 s (bands at 5 k-points) on 16 vCPUs (Intel Xeon).", "r²SCAN+SOC single point with band energies (12 atoms, 60 k-points, with a search for the band edges over many further k-points): 50 s on 16 vCPUs (Intel Xeon).", "HSE06+SOC single point with band energies, 2 runs (12 atoms, 3×3×3 k-mesh): 2.2 min (bands at 2 k-points) and 2.4 min (bands at 5 k-points) on 32 vCPUs (Intel Xeon).", "r²SCAN single point (12 atoms, 3×3×3 k-mesh): 18 s on 4 vCPUs (Intel Xeon).", "r²SCAN single point (12 atoms, 168 k-points): 20 s on 16 vCPUs (Intel Xeon).", "r²SCAN single point with band energies, 2 runs (12 atoms, 90 k-points): 6 s (bands at 15 k-points) and 33 s (bands at 130 k-points) on 16 vCPUs.", "Together these used 4.0 vCPU-hours."]}}